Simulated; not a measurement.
{"formula": "Ti2Ge3Si", "space_group": "C222_1", "property": "dilute substitutional solute", "of": {"solute": "Nb"}, "method": {"name": "r²SCAN supercell, relaxed in a fixed cell and corrected for its strain", "program": "dft", "known_error": "In pure non-magnetic metals, plain r²SCAN missed 22 measured heats of solution by 0.13 eV on average and up to 0.5, 32 changes of volume by 0.6 Å³ and up to 3.8, with transition metals' the worst, and 18 bindings with a vacancy by 0.07 eV and up to 0.2, and all three heats at saturation were 0.3 to 0.7 eV too high; no compound was checked."}, "notes": ["One atom of Nb took the place of one of Ti or Si or Ge in a supercell of 48 atoms that repeats every 9.9 Å, and the atoms were relaxed in the fixed cell. Each of five unlike sites was calculated.", "No site between the atoms was calculated. Each relaxation kept its starting symmetry, so a lower form with less would have been missed. Zero-point motion and the entropy of vibrations are left out.", "An element's sites are numbered in the order in which the structure lists them."], "structure": {"cell": {"a": 4.967, "b": 8.526, "c": 8.701}, "sites": [["Ti", "4a", 0.2468, 0, 0], ["Ti", "4b", 0, 0.2484, 0.25], ["Ge", "4b", 0, 0.5824, 0.25], ["Ge", "8c", 0.2443, 0.1661, 0.5032], ["Si", "4b", 0, 0.9156, 0.25]], "relaxed_in": "r²SCAN", "starting_structure": "an ordered model of a disordered alloy, made by putting other elements into a structure from the Materials Project or the Crystallography Open Database and relaxing it with the learned potential PET-OMat"}, "values": {"replaces": "Ti", "site": ["Ti", "4a", 0.2468, 0, 0], "heat_of_solution_from_its_element_eV": -1.26, "chemical_potential_of_the_replaced_atom_for_that_heat_from_its_element_eV": -1.33, "heat_of_solution_at_saturation_eV": -0.07, "change_of_volume_Å3_per_solute_atom": 1.2}, "ground_state": {"method": "r²SCAN", "program": "dft", "energy_above_hull_meV_per_atom": 77, "magnetic_order": "none"}, "notes_on_the_results": {"notes": ["Its heat of solution on Ti1 is −1.26 eV, counted from bcc Nb (space group Im-3m), so dissolving it gives off heat. That is for the growth of the host that favours the solute most, with a chemical potential, counted from the element at 0 K, of −1.33 eV for Ti, in equilibrium with elemental Ge and solid TiSi from the Materials Project. It would be −1.23 eV on Ti2, 0.85 eV on Si, 0.88 eV on Ge1 and 0.93 eV on Ge2, in the growth that favours each. At saturation the heat on Ti1 is −0.07 eV, with chemical potentials, counted from the elements at 0 K, of −1.19 eV for Nb and −1.33 eV for Ti, in equilibrium with elemental Ge, solid Ti₅Ge₄ from the Materials Project and solid Ti₃Nb₂Si₄ (structure by analogy). That heat depends on how stable solid Ti₃Nb₂Si₄ really is, for which only a predicted structure was used. With little or no cost even then, it may dissolve far beyond the dilute limit, or form a compound that isn't listed. The host lies 77 meV per atom above its competing phases, which set the chemical potentials. Its own atoms' are on average that much higher, and one element's may be several times that, which would shift the heats.", "Relaxing moves the nearest atoms: 2 Si by 0.02 Å outwards on average; 8 Ge by 0.02 Å outwards on average. By the cell's stress and the host's bulk modulus, each atom of Nb would swell the crystal by 1.2 Å³, or 8% of a mean atom's volume. The Nb has next to no moment."]}, "run_times": {"this_property": ["Choice of a supercell: 3 s on 16 vCPUs (AMD EPYC).", "r²SCAN single point, 13 runs: from 14 s (12 atoms, 864 k-points) to 4.4 min (48 atoms, 6×6×6 k-mesh) on 16 vCPUs (AMD EPYC), summing to 23 min.", "r²SCAN relaxation in a fixed cell, 10 runs (48 atoms, 3×3×3 k-mesh): from 35 s (4 steps) to 69 s (6 steps) on 16 vCPUs (AMD EPYC), summing to 8.4 min.", "Together these used 8.3 vCPU-hours.", "Its runs, timed or not, include those on the perfect crystal, but not any shared ones behind its elements' energies and its competing phases."]}}